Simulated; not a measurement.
{"formula": "BaNb2O4", "space_group": "Pbcm", "property": "band gap under pressure", "method": {"name": "r²SCAN, from cells of slightly less and more volume with the shape and atoms relaxed, at 0 K", "program": "dft", "known_error": "In our tests of r²SCAN on nine mostly stiff crystals without moments, the gap's dE/d ln V was on average 1.0 eV from the measured one and its dE/dP 7 meV per GPa, though a soft crystal's error per GPa can be many times that."}, "caution": "Some of these results are doubtful; see the notes after them.", "values": {"gap_slope_with_pressure_meV_per_GPa": 32.8, "gap_slope_with_log_volume_eV": -5.01, "least_direct_gap_slope_with_log_volume_eV": null, "hydrostatic_bulk_modulus_GPa": 153}, "structure": {"cell": {"a": 5.12, "b": 13.248, "c": 5.907}, "sites": [["Ba", "4d", 0.2085, 0.0038, 0.25], ["Nb", "4c", 0.3481, 0.25, 0], ["Nb", "4d", 0.1533, 0.748, 0.25], ["O", "4d", 0.4815, 0.6519, 0.25], ["O", "4d", 0.4882, 0.8451, 0.25], ["O", "8e", 0.0127, 0.1513, 0.5045]], "relaxed_in": "r²SCAN", "starting_structure": "a guess, made by putting other elements into another crystal's structure, and relaxing or resizing it with learned potentials"}, "ground_state": {"method": "r²SCAN", "program": "dft", "energy_above_hull_meV_per_atom": 44, "band_gap_eV": 0.96, "magnetic_order": "none"}, "notes_on_the_results": {"notes": ["With 2% less and more volume (steps of 0.02 in ln V), and the shape and atoms relaxed, the pressure changes by +3.19 and −2.92 GPa, which is a bulk modulus of 153 GPa. Each 1% of volume changes a by 0.30%, b by 0.38% and c by 0.32%.", "The r²SCAN gap changes by +99 meV when squeezed and by −102 meV when stretched, so dE/d ln V is −5.01 eV and dE/dP is 32.8 meV per GPa.", "The least direct gap changes by +98 meV when squeezed and by −121 meV when stretched. Those make no single slope. The squeezed side alone gives a dE/d ln V of −4.92 eV and the stretched side −6.06, and neither counts as a result.", "The remaining notes are on the crystal's structure and ground state.", "At its size, the gap in r²SCAN is typically 20 to 40% too narrow, by our tests, and can be under half the real one."]}, "run_times": {"this_property": ["r²SCAN relaxation in a fixed cell, 6 runs (28 atoms, 100 k-points): from 14 s (1 step) to 26 s (4 steps) on 16 vCPUs (AMD EPYC), summing to 2.2 min.", "r²SCAN single point with band energies, 3 runs (28 atoms, bands at 26 k-points): from 11 s (60 k-points) to 19 s (24 k-points) on 16 vCPUs (AMD EPYC), summing to 41 s.", "Together these used 47 vCPU-minutes."]}}